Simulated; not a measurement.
{"formula": "Ba8NiAu2", "space_group": "C2/m", "property": "magnetic moments under pressure", "method": {"name": "r²SCAN+rVV10, from cells of slightly less and more volume with the shape and atoms relaxed, at 0 K", "program": "dft", "known_error": "In our tests of r²SCAN on three strongly magnetic metals, the net moment's fall with pressure was within 12% of the measured one in two of them, but three times too small in YFe₂, and in 29 crystals whose d ln m/d ln V was 1 or more, another meta-GGA found no magnetic order in half, and typically differed by a factor of two in the rest."}, "notes": ["Its molecules, chains or layers are only weakly bound to one another, so the modulus, and any slope per GPa, is rough.", "The values leave out spin–orbit coupling.", "The remaining notes are on the crystal's structure and ground state.", "r²SCAN+rVV10 can give a metal moments that are too large, or that the real one lacks, and can choose the wrong order."], "caution": "Some of these results are doubtful; see the notes after them.", "structure": {"cell": {"a": 15.089, "b": 9.204, "c": 7.815, "beta": 91.56}, "sites": [["Ba", "4i", 0.12, 0, 0.3141], ["Ba", "4i", 0.3661, 0, 0.6543], ["Ba", "8j", 0.1196, 0.241, 0.8415], ["Ni", "2a", 0, 0, 0], ["Au", "4i", 0.2565, 0, 0.0002]], "relaxed_in": "r²SCAN+rVV10", "starting_structure": "a calculated one from the Alexandria database"}, "values": {"log_moment_slope_with_log_volume": -0.09, "hydrostatic_bulk_modulus_GPa": 12.0}, "ground_state": {"method": "r²SCAN+rVV10", "program": "dft", "energy_above_hull_meV_per_atom": 52, "magnetic_order": "ferromagnetic", "kind_of_order_is_decided_in_this_method": false}, "notes_on_the_results": {"notes": ["With 2% less and more volume (steps of 0.02 in ln V), and the shape and atoms relaxed, in the same magnetic order, the pressure changes by +0.25 and −0.23 GPa, which is a bulk modulus of 12.0 GPa. Each 1% of volume changes a by 0.25%, b by 0.29% and c by 0.46%, and the angles too.", "The integral of the spin density's size, which is 0.30 μB per atom, changes by +0.02% when squeezed and by −0.33% when stretched, so d ln m/d ln V is −0.09. The net moment changes by +0.052 and −0.058 μB per formula unit.", "Its elastic constants didn't settle whether the structure is mechanically stable, and these results are for it with its symmetry kept.", "The remaining notes are on the crystal's structure and ground state.", "The magnetic order is undecided, since no order with opposed spins was tried."]}, "run_times": {"this_property": ["r²SCAN+rVV10 relaxation in a fixed cell, 7 runs (11 atoms, 192 k-points, spin-polarised): from 94 s (1 step) to 2.7 min (3 steps) on 16 vCPUs (AMD EPYC), summing to 14 min."]}}